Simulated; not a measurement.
{"property": "binding of a point defect to a dislocation", "host": "GaAs", "host_structure": "zinc-blende", "dislocation": "Frank partial of vacancy type", "burgers_vector": "1/3⟨111⟩, 3.27 Å long", "line": "⟨110⟩", "fault_plane": "{111}", "core": "As core", "form": "a bonding that the learned potential proposed, split or spread over 10 Å", "defect": "O in place of As", "series": ["Substitutes for As, and its vacancy, at the Frank partial of vacancy type (As core) in GaAs, by defect", "O in place of As at the dislocations of GaAs, by dislocation"], "definition": "The defect's energy in the perfect crystal less that at its best place found at the core, each over the same cell without it, so that a positive value means attraction. The defect is defined by the atoms added and removed, and may take any shape. The main value has the Fermi level 58% of the way up each method's own gap, which is about as near to the middle as the clean cores stay neutral in both r²SCAN and HSE06, and on each side the charge that HSE06 makes stable there, among those found. The cores' own bands keep their filling.", "cell": "A periodic cell of 616 atoms, 16.0 Å long along the line, has two straight dislocations of opposite sign, joined by a ribbon of intrinsic stacking fault. Each lies 18 Å from the nearest other, and the cell was strained to cancel its mean stress, except along the line. The two cores are chemically unlike, and can carry opposite charges, which shifts each one's electrostatic potential. One dislocation takes the defect.", "method": "Plane-wave PAW DFT in our DFT code, at 0 K, with no vibrations or spin–orbit coupling. Every run has a cutoff of 330 eV (the middle of its fade, and below the program's default for many elements), with our DFT code's larger frozen core for As, and Gaussian smearing of 0.01 eV. r²SCAN relaxed the structures, at its own lattice. The values in HSE06 and a dielectric-dependent r²SCAN hybrid (8.6% exact exchange, which is 1/ε∞ in r²SCAN) are single points on those. Each supercell's energy follows our DFT code's search for lower electronic states, magnetic ones included. The reference is a perfect supercell of 576 atoms with the same length along the line. Forces are under 0.02 eV/Å, at the k-point (¼, ¼, ¼). Charged cells have Kumagai and Oba's correction, with r²SCAN's static permittivity (a mean of 13.7), and the two cells are aligned by the potential at the atoms farthest from the cores. A charge counts only where our own test finds its carriers bound to the defect, and not spread through the cell or along a core. A carrier that only a hybrid's own relaxation would trap is missed.", "search": "At the core the learned potential PET-MAD made 69 relaxations, from unlike sites and from random leaps. At each charge of the main search another learned potential relaxed 49 starts. DFT relaxed 34 structures: the lowest of those and some sites picked for their strain or bonding, and at other charges its own lowest and some with a bond opened. The perfect crystal was searched likewise, with 11 in DFT.", "known_errors": "This kind of calculation missed its small check against measurements. In Si, r²SCAN binds neutral O 44% and neutral B 90% more strongly than measured, and neutral Au 53% more weakly, though measurements average over sites. A weaker check of sites, mostly against images of nitride alloys, passed with 9 of 10: in eight cases in GaN, AlN and diamond (four from one experiment) r²SCAN puts the solute on the observed side of the core, as its size alone would, and in GaN it picks the dislocation that gathers more Al, but not the one that gathers more Mg. Binding energies in other hosts, and the charge levels, are unchecked. In 15 repeats, a cell with 1.8 times the atoms changed r²SCAN's binding by 0.025 eV (3%) on average, and by up to 0.08 eV (20%) for a charged dopant in GaAs. In 5, a longer line changed it by 0.016 eV (1%) on average. In 29 random cases, two searches from different seeds, one twice as wide and neither with exchanges of atoms, gave main values within 0.05 eV in 25. For a vacancy and an interstitial in SiC they differed by 0.6 and 0.7 eV (19 and 66%). In 6 cases the energy at some charge differed by over 0.1 eV, so the other charges and the levels are less sure. On 67 bindings in 14 semiconductors, r²SCAN in VASP differed by 0.024 eV (2%) on average, and at most by 0.18 eV (43%), for Cu in InP. That leaves out five in which VASP ended in another spin state, and those in which it gave no value. In 58 tests of r²SCAN, PBEsol and RPBE on small cells, these settings gave forces within 0.5% of those at 600 eV with the default cores.", "doubts": ["A charged defect's binding here includes the electrostatic potential of a charged line, which depends on the distance to the other core, and in a real crystal on its screening.", "Some of these results are doubtful; see the notes after them."], "charge": {"at_the_core": 1, "in_the_perfect_crystal": 1}, "binding_energy_eV": {"r²SCAN": 1.8, "HSE06": 1.79, "dielectric-dependent r²SCAN hybrid": 1.86}, "agreement": "All find attraction. They span 0.07 eV, or 4% of their mean size.", "by_charge": {"+3": {"r²SCAN at the core": "3 Ga at 1.94–2.01 Å, 0.0 μB, but not stable while the clean core is neutral, so the core itself may hold these carriers", "r²SCAN in the perfect crystal": "not calculated"}, "+2": {"r²SCAN at the core": "3 Ga at 1.94–2.01 Å, 1.0 μB, but not stable while the clean core is neutral, so the core itself may hold these carriers", "r²SCAN in the perfect crystal": "not calculated"}, "+1": {"r²SCAN at the core": "3 Ga at 1.92–2.04 Å, 0.0 μB", "r²SCAN in the perfect crystal": "3 Ga at 2.01 Å, 0.0 μB", "binding_eV": {"r²SCAN": 1.8, "HSE06": 1.79}}, "0": {"r²SCAN at the core": "3 Ga at 1.90–2.05 Å, 1.0 μB", "r²SCAN in the perfect crystal": "3 Ga at 2.00 Å, 1.0 μB", "binding_eV": {"r²SCAN": 1.75}}, "−1": {"r²SCAN at the core": "3 Ga at 1.95–2.02 Å, 0.0 μB", "r²SCAN in the perfect crystal": "3 Ga at 1.93–2.03 Å, 0.0 μB", "binding_eV": {"r²SCAN": 1.95, "HSE06": 1.94}}, "−2": {"r²SCAN at the core": "3 Ga at 1.96–2.00 Å, 1.0 μB, but not stable while the clean core is neutral, so the core itself may hold these carriers", "r²SCAN in the perfect crystal": "not calculated"}, "−3": {"r²SCAN at the core": "3 Ga at 1.95–2.06 Å, 0.0 μB, but not stable while the clean core is neutral, so the core itself may hold these carriers", "r²SCAN in the perfect crystal": "leaves electrons in a band"}}, "charge_levels": {"about": "Transitions between the charges that count, in eV above the perfect crystal's valence edge, so with no shallow, hydrogen-like ones. HSE06 has only the charges that r²SCAN makes stable, or nearly so, in or near its gap, at the core or in the crystal. The core's are given only within the window in which the clean core stays neutral, as judged by the clean array's bands and by opening or forming a bond to trap two carriers, with like trials of one. Here it's narrowed by a deeper trap, which separate runs found by relaxing a guest's charged form without the guest.", "r²SCAN": {"crystal's_gap": 0.96, "in_the_perfect_crystal": {"+1/−1": 0.72}, "window": [0.5, 0.77], "at_the_core": {"+1/−1": 0.65}, "binding_eV_with_the_Fermi_level_at_the_window's_ends": [1.8, 1.95]}, "HSE06": {"crystal's_gap": 1.36, "in_the_perfect_crystal": {"+1/−1": 0.97}, "window": [0.74, 1.06], "at_the_core": {"+1/−1": 0.9}, "binding_eV_with_the_Fermi_level_at_the_window's_ends": [1.79, 1.94]}}, "by_place": {"about": "r²SCAN's binding at each unlike place that it relaxed, with the charge +1 there and in the perfect crystal.", "columns": ["x from the core's middle (Å)", "y", "the clean site's volume (% over the crystal's)", "nearest atoms", "binding (eV)"], "rows": [[1.4, -1.3, 0.8, "3 Ga at 1.92–2.04 Å", 1.8], [-0.6, 4.5, -2.9, "3 Ga at 1.95–2.01 Å", 1.77], [-0.6, 4.7, -2.9, "3 Ga at 1.95–2.03 Å", 1.7], [0.4, 1.7, -2.3, "3 Ga at 1.96–1.97 Å", 1.46], [0.5, 1.3, 13.4, "3 Ga at 1.96–2.04 Å", 1.46], [3.9, 1.7, -6.0, "3 Ga at 1.97–1.99 Å", 1.02], [1.8, -1.6, 12.4, "2 Ga + 1 As at 1.98–2.01 Å", 0.51], [-3.5, 0.5, 13.5, "2 Ga at 1.83–1.84 Å", 0.26], [-9.4, -9.3, 0.1, "3 Ga at 2.01–2.02 Å", -0.09, "between the dislocations"]]}, "structures_in_r²SCAN": {"about": "Of the main states. Atoms are given in Å from the guest, with z along the line, and at the core y normal to {111}. The crystal's nearest neighbours are 2.45 Å apart. A Löwdin charge depends on its basis, and suits only a comparison of the two places.", "clean_core": {"period_ang": 8.02, "in_8.02_ang_of_line": {"rings_of_3_4_5_or_7_atoms": {"5": 7, "7": 7}, "atoms_without_their_four_usual_neighbours": {"As bonded to 1 As and 2 Ga": 1, "As bonded to 1 As and 3 Ga": 5, "As bonded to 3 Ga": 1}}, "shortest_and_longest_bonds_ang": {"Ga–As": [2.4, 2.64], "As–As": [2.52, 2.53]}, "least_and_greatest_bond_angle_deg": [88, 135]}, "at_the_core": {"ang_from_the_core's_middle": 1.9, "side": "the extra half-plane's (compressed)", "clean_site's_Voronoi_volume_percent_over_the_crystal's": 0.8, "clean_site's_neighbours": {"As": 1, "Ga": 3}, "electron's_potential_energy_at_the_clean_site_over_the_far_atoms'_eV": 0.08, "nearest_atoms": "3 Ga at 1.92–2.04 Å", "ang_off_its_site": 0.62, "host_atoms_that_moved_over_0.3_bonds": 0, "Lowdin_charge_e": -0.68, "moment_added_to_the_cell_muB": 0.0, "charge_correction_eV": 0.06, "atoms": ["O 0.00 0.00 0.00", "Ga -0.19 -1.90 0.14", "Ga 1.87 0.55 0.09", "Ga -1.49 1.36 0.30", "As -0.73 1.92 2.52", "As 0.71 -2.92 -1.98", "As -1.24 3.09 -1.46", "As 2.20 2.95 0.12", "As -2.51 -2.58 0.78", "As 3.20 -0.15 -1.86", "As 0.93 -2.97 2.08", "As -0.25 0.40 -3.74", "As 3.12 -0.11 2.13", "Ga 1.03 3.59 2.14", "As -4.19 1.09 0.07", "Ga 1.12 3.75 -1.88"]}, "in_the_perfect_crystal": {"nearest_atoms": "3 Ga at 2.01 Å", "ang_off_its_site": 0.49, "host_atoms_that_moved_over_0.3_bonds": 0, "Lowdin_charge_e": -0.67, "moment_added_to_the_cell_muB": 0.0, "charge_correction_eV": 0.06, "atoms": ["O 0.00 0.00 0.00", "Ga -1.16 0.82 1.43", "Ga -0.16 -1.99 -0.28", "Ga 1.82 0.82 -0.28", "Ga -1.61 1.14 -2.79", "As -0.19 0.14 3.59", "As 0.94 -3.07 1.63", "As 3.21 0.14 1.63", "As -1.34 3.32 1.52", "As -3.57 0.15 1.52", "As 3.12 0.15 -2.32", "As 0.89 -2.99 -2.32", "As 2.00 3.32 -0.39", "As -2.46 -2.99 -0.39", "Ga 3.26 -2.31 1.64", "Ga -0.22 -2.31 3.65", "Ga 2.10 0.97 3.65"]}}, "notes_on_the_results": {"doubts": ["With the guest replaced by As again, the dislocation relaxed up to 0.64 eV below the clean cell in r²SCAN. In every method such a fall is taken off the binding of each state whose core has changed in that way, which the main one's hasn't. A state that is only about halfway there is unsure by the whole fall, and a level includes any difference between its two charges' falls."]}, "run_times": ["r²SCAN relaxation of the host alone in the dipole's cell, with a search for lower electronic states, in our DFT code (616 atoms): 56 s on one H200.", "a search of a defect's sites and shapes, with the learned potential PET-MAD, 2 runs (576 to 616 atoms): 269 to 309 s each on 16 vCPUs (AMD EPYC).", "r²SCAN relaxation of the defect in the dipole's cell, with a search for lower electronic states, in our DFT code, 34 runs (616 atoms): 56 to 228 s each on one H100.", "relaxations with a learned potential, and not DFT, 11 runs (576 to 616 atoms): 5 to 22 s each on one shared H100.", "r²SCAN relaxation of the host after the guest has left, in the dipole's cell, with a search for lower electronic states, in our DFT code, 13 runs (616 atoms): 59 to 82 s each on one H100.", "HSE06 single point of the defect in the dipole's cell, with a search for lower electronic states, in our DFT code, 5 runs (616 atoms): 132 to 137 s each on one H100.", "HSE06 single point of the host alone in the dipole's cell, with a search for lower electronic states, in our DFT code (616 atoms): 108 s on one H200.", "HSE06 single point of the host after the guest has left, in the dipole's cell, with a search for lower electronic states, in our DFT code, 2 runs (616 atoms): 119 to 122 s each on one H100.", "r²SCAN relaxation of carriers that the clean core traps, in the dipole's cell, with a search for lower electronic states, in our DFT code, 2 runs (616 atoms): 76 to 83 s each on one H200.", "HSE06 single point of carriers that the clean core traps, in the dipole's cell, with a search for lower electronic states, in our DFT code (616 atoms): 102 s on one H200.", "r²SCAN relaxation of carriers that the clean core traps, in the dipole's cell, with a search for lower electronic states, in our DFT code, 6 runs (616 atoms): 65 to 167 s each on one H100.", "HSE06 single point of carriers that the clean core traps, in the dipole's cell, with a search for lower electronic states, in our DFT code, 2 runs (616 atoms): 119 to 142 s each on one H100.", "dielectric-dependent r²SCAN hybrid single point of the defect in the dipole's cell, with a search for lower electronic states, in our DFT code (616 atoms): 164 s on one H100.", "dielectric-dependent r²SCAN hybrid single point of the host alone in the dipole's cell, with a search for lower electronic states, in our DFT code (616 atoms): 134 s on one H200.", "r²SCAN relaxation of the host alone in the perfect supercell, with a search for lower electronic states, in our DFT code (576 atoms): 41 s on one H100.", "r²SCAN relaxation of the defect in the perfect supercell, with a search for lower electronic states, in our DFT code, 11 runs (576 atoms): 45 to 112 s each on one H100.", "HSE06 single point of the defect in the perfect supercell, with a search for lower electronic states, in our DFT code, 3 runs (576 atoms): 108 to 117 s each on one H100.", "HSE06 single point of the host alone in the perfect supercell, with a search for lower electronic states, in our DFT code (576 atoms): 87 s on one H200.", "dielectric-dependent r²SCAN hybrid single point of the defect in the perfect supercell, with a search for lower electronic states, in our DFT code (576 atoms): 129 s on one H100.", "dielectric-dependent r²SCAN hybrid single point of the host alone in the perfect supercell, with a search for lower electronic states, in our DFT code (576 atoms): 114 s on one H200."]}